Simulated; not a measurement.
{"molecule": "Mg(NHMe)(NEtMe)", "what": "The cross section and rate for the ionisation of (ethylmethylamido)(methylamido)magnesium by electrons, with its polarisability, in the gas", "formula": "C4H12MgN2", "ligands": {"NHMe": "methylamido", "NEtMe": "ethylmethylamido"}, "about": "Each species is calculated as one molecule in vacuum, in its lowest form found. Molecules are chosen to fill series, and some have never been made.", "series": ["The ions of M(NHMe)(NEtMe), in the gas", "The ions of Mg(NEtMe)X, in the gas", "The ions of Mg(NHMe)X, in the gas", "The ions of Mg(NHMe)₂₋ₙ(NEtMe)ₙ, in the gas"], "method": {"structure": "The lowest form found of the neutral, a singlet, from starts that the learned potential OrbMol-v2 proposed. It was relaxed in ωB97X-D3(BJ), in PySCF.", "cross_section": "The binary-encounter-Bethe (BEB) model of Kim and Rudd (Phys. Rev. A 50, 3954), a formula with no fitted constant, on the binding and kinetic energies of Hartree–Fock orbitals from PySCF 2.15.1. Those are in def2-TZVP. The level with the largest share (99%) of the orbital that ωB97X-D3(BJ)'s ion lacks is moved to ωB97M-V's vertical ionisation energy, as is any that lies above that, and the others keep Hartree–Fock's energies, which are often too deep. The rates depend strongly on those levels, so they're rougher than the peak. It's the total over all the ions that a collision gives, but leaves out excitation followed by autoionisation. Orbitals of like energies are listed together. Atoms beyond Ne have that basis uncontracted, and SBKJC core potentials, after Huo and Kim (Chem. Phys. Lett. 319, 576). Ionisation from those cores is left out.", "on_G₀W₀'s_levels": "The same sum, on ωB97X-D3(BJ)'s orbitals in that basis, with their binding energies from PySCF's G₀W₀ (density-fitted, by analytic continuation), and with no level moved. Each estimates a band of the photoelectron spectrum, without spin–orbit coupling, though beyond about 20 eV a real band often breaks up into satellites. Levels that DFT puts deeper than 40 eV only keep DFT's energies, and are marked so. A level's make-up is Löwdin's, in the free atoms' orbitals.", "dipole_and_polarisability": "ωB97M-V without its VV10 term, in PySCF, with all electrons in x2c-TZVPPall and diffuse functions. The polarisability is the electronic part alone, from the dipole in small static fields."}, "checks_against_measurements": ["On 13 measured peak cross sections of main-group molecules (etchants, CO2 and halides of Si, Ga, Ge and Sn), BEB on Hartree–Fock's levels is off by a mean of 1.54 Å² (20.6%), and it misses the limits that were set beforehand (20% in values, 50% in their differences, and 85% of those with the right sign). Its mean signed error is -9.8%, and its largest is 3.71 Å². Its differences between related molecules are 38% off, and 10 of the 11 that are clearly not zero have the right sign. On those 13, BEB on G₀W₀'s levels is off by 22.7%, and misses the limits too. On 7 more (alcohols, oxides of nitrogen and C2H2), which are too few to judge, the two are off by 12.5% and 20.6%, or 16.1% and 19.5% with a rough value for SiMe4.", "The rates, and the cross sections away from the peak, aren't checked.", "On 240 measured photoelectron bands up to 20 eV, of 50 small closed-shell molecules with no metal (matched in order), G₀W₀ is off by a mean of 0.24 eV (1.6%) and at most 1.0 eV, which passes the limit of 3% that was set beforehand. On 58 measured first bands of closed shells, many with heavy atoms, G₀W₀ is off by a mean of 0.15 eV (1.3%) and at most 0.5 eV, which passes the limit of 3% that was set beforehand. Radicals' aren't checked.", "On 16 measured polarisabilities (of hydrides, halides, three metallocenes and OsO4), ωB97M-V is off by a mean of 0.31 Å³ (3.6%), which passes the limit of 6% that was set beforehand, as do its trends. It had no case like this one, so this counts as unchecked."], "vertical_ionisation_energy_eV": {"ωB97M-V": 7.38, "PBE0-D3(BJ)": 7.07, "r²SCAN-D4": 6.79, "B2GP-PLYP-D3(BJ)": 7.37, "CCSD(T)": 7.46}, "Hartree–Fock_orbitals_[binding_eV,kinetic_eV,electrons]": [[8.4, 38.4, 2, "moved to the ionisation energy"], [8.8, 38.1, 2], [11.4, 39.4, 2], [12.2, 34.7, 2], [13.0, 38.3, 2], [13.3, 28.4, 2], [14.3, 33.0, 4], [15.1, 26.3, 4], [15.9, 29.0, 2], [16.5, 30.1, 4], [17.0, 24.1, 2], [21.4, 36.2, 2], [23.2, 38.0, 2], [23.7, 37.5, 2], [27.3, 36.9, 2], [30.0, 46.4, 2], [31.4, 44.8, 2], [305.6, 436.0, 8], [421.4, 601.9, 4]], "BEB_cross_section_Å²": {"8 eV": 0.148, "10 eV": 0.835, "12 eV": 1.64, "15 eV": 3.37, "20 eV": 7.4, "30 eV": 13.2, "50 eV": 17.9, "70 eV": 18.8, "100 eV": 18.2, "200 eV": 14.3, "500 eV": 8.31, "1000 eV": 5.02}, "its_peak": {"eV": 72, "Å²": 18.8}, "BEB_rate_coefficient_for_Maxwellian_electrons_m³_per_s": {"kT = 2 eV": {"value": 9.7e-16, "with_the_methods'_highest_and_lowest_ionisation_energies": [9.3e-16, 1.3e-15]}, "kT = 3 eV": {"value": 5.6e-15, "with_the_methods'_highest_and_lowest_ionisation_energies": [5.5e-15, 6.7e-15]}, "kT = 5 eV": {"value": 3e-14, "with_the_methods'_highest_and_lowest_ionisation_energies": [2.9e-14, 3.2e-14]}, "kT = 10 eV": {"value": 1.4e-13, "with_the_methods'_highest_and_lowest_ionisation_energies": [1.4e-13, 1.4e-13]}}, "on_G₀W₀'s_levels": {"G₀W₀_levels_[binding_eV,kinetic_eV,electrons,make-up]": [[7.6, 39.0, 2, "76% N 2p"], [8.1, 38.8, 2, "84% N 2p"], [10.6, 41.0, 2, "59% N 2p"], [11.4, 35.3, 2, "46% N 2p, 22% H 1s"], [12.3, 39.1, 2, "63% C 2p"], [12.7, 29.1, 2, "53% C 2p, 45% H 1s"], [13.5, 33.7, 4, "44% C 2p, 29% H 1s"], [14.2, 26.8, 4, "55% C 2p, 32% H 1s"], [14.8, 29.6, 2, "56% C 2p, 20% H 1s"], [15.4, 30.8, 4, "46% C 2p, 26% N 2p"], [15.8, 24.4, 2, "61% C 2p, 27% H 1s"], [19.1, 37.1, 2, "31% C 2p, 28% H 1s"], [20.8, 39.2, 2, "36% H 1s, 28% C 2s"], [21.2, 38.6, 2, "40% C 2s, 33% H 1s"], [24.0, 37.9, 2, "50% C 2s, 27% H 1s"], [25.8, 47.1, 2, "47% N 2s, 21% C 2s"], [26.7, 45.2, 2, "38% N 2s, 33% C 2s"], [279.7, 435.5, 8, "99% C 1s", "DFT's"], [390.3, 601.4, 4, "100% N 1s", "DFT's"]], "BEB_cross_section_Å²": {"8 eV": 0.0753, "10 eV": 0.91, "12 eV": 1.89, "15 eV": 4.09, "20 eV": 8.71, "30 eV": 15.1, "50 eV": 20.0, "70 eV": 20.8, "100 eV": 20.0, "200 eV": 15.6, "500 eV": 9.01, "1000 eV": 5.43}, "its_peak": {"eV": 70, "Å²": 20.8}, "BEB_rate_coefficient_for_Maxwellian_electrons_m³_per_s": {"kT = 2 eV": 1.1e-15, "kT = 3 eV": 6.5e-15, "kT = 5 eV": 3.4e-14, "kT = 10 eV": 1.6e-13}, "agreement": "Its first level, at 7.64 eV, is 4% above ωB97M-V's vertical ionisation energy. Its peak is 11% above that on Hartree–Fock's levels, and its rate at kT = 3 eV is 16% above theirs."}, "in_ωB97M-V": {"dipole_moment_D": 0.71, "mean_polarisability_Å³": 14.2}, "atoms_in_ωB97X-D3(BJ)_Å": "Mg 0.000 0.000 0.000; C -0.825 -1.749 2.306; N -0.349 -0.469 1.802; H -0.981 -2.458 1.473; H -1.796 -1.679 2.836; H -0.114 -2.242 3.000; H -0.212 0.172 2.572; C -1.971 0.777 -1.843; C -0.670 0.811 -2.640; N 0.443 0.428 -1.799; C 1.700 0.441 -2.510; H -2.174 -0.241 -1.456; H -2.846 1.063 -2.446; H -1.934 1.480 -0.988; H -0.533 1.832 -3.060; H -0.769 0.136 -3.518; H 1.707 -0.255 -3.375; H 1.951 1.446 -2.911; H 2.531 0.142 -1.848", "run_times": ["ωB97X-D3(BJ) relaxations of a neutral species, with its vibrations, and its single points in four functionals and with spin–orbit coupling, and its ions at that structure, its Hartree–Fock orbitals and its dipole in small fields, in PySCF (19 atoms): 630 s on 8 vCPUs (AMD EPYC).", "ωB97X-D3(BJ) single points of a neutral and its cation, with the neutral's Hartree–Fock orbitals and G0W0 levels, in PySCF (19 atoms): 95 s on 8 vCPUs (AMD EPYC)."]}